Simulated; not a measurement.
{"formula": "EuSe2", "space_group": "I4/mcm", "property": "relaxed structure and ground state", "method": {"name": "PBE+D3", "program": "dft", "in_general": "The crystal is relaxed with density functional theory in a plane-wave PAW code, using PBE+D3, with spin. That is PBE, a GGA functional, with the D3(BJ) correction for dispersion forces. DFT starts from a learned potential's guess (PET-MAD or PET-OMat) where that lies near the starting structure, and from the starting structure too where the guess goes far. A few collinear magnetic orders are tried wherever a moment survives, and the relaxation keeps the starting symmetry unless such an order lowers it. All this is at 0 K, for perfectly ordered crystals, without zero-point energy, spin–orbit coupling or a Hubbard U.", "caveats": ["The ground state's runs didn't search the filling of the open d or f shell, so a state of lower energy, perhaps with a gap, may have been missed."]}, "caution": "Some of these results are doubtful; see the notes after them.", "values": {"volume_Å3_per_atom": 24.82, "density_g_per_cm3": 6.91, "formation_energy_eV_per_atom": -1.433, "band_gap_eV": 0.0, "magnetic_order": "antiferromagnetic", "net_spin_moment_μB_per_formula_unit": 0.0, "largest_atomic_spin_moment_μB": 6.68}, "structure": {"cell": {"a": 6.288, "c": 7.531}, "sites": [["Eu", "4a", 0, 0, 0.25], ["Se", "8h", 0.1406, 0.6406, 0]], "relaxed_in": "PBE+D3", "starting_structure": "a calculated one from the Alexandria database", "before_relaxation": {"space_group": "I4/mcm", "cell": {"a": 6.371, "c": 7.768}, "sites": [["Eu", "4a", 0, 0, 0.25], ["Se", "8h", 0.1379, 0.6379, 0]]}}, "notes_on_the_results": {"notes": ["Relaxed EuSe₂: space group I4/mcm, 6 atoms in the primitive cell, 24.82 Å³ per atom, 6.91 g/cm³", "Neighbours: Eu has 8 Se at 3.07 Å and 2 Eu at 3.77 Å [EuSe₈ square antiprism]. Se has 1 Se at 2.50 Å and 4 Eu at 3.07 Å.", "Formation energy: −1.433 eV per atom, from bcc Eu (space group Im-3m, antiferromagnetic in PBE+D3) and trigonal Se (space group P3_121).", "Magnetism: undecided, since the lowest states are too close to rank with confidence. One has a net moment of 7.0 μB per formula unit, and the results here are for another, which is antiferromagnetic, with no net moment. Spins are parallel out to 3.77 Å, and opposed in 1/4 of the Eu–Eu pairs at 4.45 Å and in 1/4 at 5.83 Å. The spins form (110) layers 4.4 Å apart, two up and two down. The pairs that Se bridges at over 140° are Eu–Se–Eu at 5.83 Å (143°), 1/4 opposed. The moments within atomic spheres, whose radii are about 0.4 of each atom's shortest bond and so grow with it, are Eu ±6.68; Se ±0.06 and 0.00 μB.", "This is the lowest state found from eight collinear starts. On the structure relaxed from parallel spins, rougher runs with fewer k-points give the states these energies in meV per Eu, by the share of Eu–Eu pairs that are opposed: this order (none at 3.77 Å, 1/4 at 4.45 Å and 1/4 at 5.83 Å), −2.3; none at 3.77 Å, half at 4.45 Å and half at 5.83 Å, −0.6; parallel, 0; none at 3.77 Å, all at 4.45 Å and all at 5.83 Å, +1.9. With each relaxed and with the full k-points, this state lies 3.2 meV per Eu below parallel spins. The list leaves out further states, from +2.9 up.", "This order strains the crystal by up to 1.0% and shifts atoms by up to 0.01 Å, which is averaged out in the structure above. Before that averaging, Eu has 8 Se (2 at 3.05, 2 at 3.06 and 4 at 3.09 Å).", "Band gap (PBE+D3): none, as the valence and conduction bands overlap, by at least 0.30 eV. The density of states at the Fermi level, averaged over about 0.1 eV, is 0.38 per eV per atom. But PBE puts europium's filled 4f states too high, which often closes a gap. The electrons here nearly fill whole bands, so the real crystal may well be a semiconductor."], "on_the_method": {"caveats": ["The density of states at the Fermi level, averaged over about 0.1 eV, is 0.38 per eV per atom. But PBE puts europium's filled 4f states too high, which often closes a gap."]}}, "run_times": {"this_calculation": ["The learned potential PET-OMat, first guess at the structure, which DFT may not use (6 atoms): 10 s on 4 vCPUs (AMD EPYC).", "PBE+D3 single point, 10 runs (spin-polarised): from 6 s (6 atoms, 75 k-points) to 25 s (12 atoms, 108 k-points, light settings) on 4 vCPUs, summing to 2.3 min.", "PBE+D3 single point, 5 runs (spin-polarised): from 11 s (24 atoms, 64 k-points, light settings) to 45 s (24 atoms, 192 k-points) on 16 vCPUs, summing to 1.7 min.", "PBE+D3 relaxation (6 atoms, 7×7×7 k-mesh, spin-polarised, 6 steps): 16 s on 4 vCPUs (AMD EPYC).", "PBE+D3 relaxation (24 atoms, 192 k-points, spin-polarised, 7 steps): 2.6 min on 16 vCPUs (Intel Xeon).", "PBE+D3 single point with band energies (24 atoms, 192 k-points, bands at 94 k-points, spin-polarised): 2.1 min on 16 vCPUs (Intel Xeon).", "s-dftd3, D3 dispersion energies at several volumes (6 atoms): 1 s on 4 vCPUs (AMD EPYC).", "Together these used 1.9 vCPU-hours."]}}